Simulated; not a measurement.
{"formula": "TeSe4", "space_group": "Cc", "property": "orbital make-up of the electronic states", "method": {"name": "r²SCAN+rVV10, with Löwdin's projections of the states", "program": "our DFT code", "known_error": "In our tests on 61 crystals, our DFT code and VASP agreed within 0.05 eV on a centre and 1 point on a share nine times in ten, but another choice of orbitals often changes a share by 10 to 60% of itself, and typically moves a centre by 0.1 eV, or by 0.3 for an early metal's d and 0.7 for a metal's p."}, "notes": ["Our DFT code projects the states on free atoms' orbitals, made orthogonal by Löwdin's method, and our own script averages over energy, so counts and shares are approximate.", "A shell's centre is the mean energy of the middle 80% of its filled states, over all its element's atoms, and its marks are the means around their 10% and 90% points. Its count includes its share of the bonds, so a formally empty shell has one too.", "Energies are from the valence-band top, and states are counted down to −17 eV. A shell may have gaps between its marks, so its centre is a mean and needn't be a level. Weight in a distant band can pull a mark far out, and the centre too.", "The shares of the highest filled and the lowest empty state are means over any states that are degenerate with them. Those within 0.3 eV can differ, since a flatter band nearby can outweigh that state.", "The rest of the states lies in shells that aren't named, such as most elements' outer s, or in no orbital, as between the atoms.", "These states are calculated without spin–orbit coupling, which would split Se 4p and Te 5p.", "The remaining notes are on the crystal's structure and ground state.", "Without spin–orbit coupling, a narrow gap in r²SCAN+rVV10 of a compound of Sb, Te, Hg or Tl can be too wide as well as too narrow."], "structure": {"cell": {"a": 14.878, "b": 4.822, "c": 10.174, "beta": 118.16}, "sites": [["Te", "4a", 0, 0.2116, 0], ["Se", "4a", 0.0762, 0.4433, 0.7494], ["Se", "4a", 0.1505, 0.1501, 0.6499], ["Se", "4a", 0.3561, 0.4734, 0.5494], ["Se", "4a", 0.3942, 0.305, 0.7836]], "relaxed_in": "r²SCAN+rVV10", "starting_structure": "a calculated one from the Alexandria database"}, "values": {"filled_shells": {"Te 5s": {"electrons_per_atom": 1.9, "centre_eV": -11.82, "lower_mark_eV": -15.2, "upper_mark_eV": -6.0}, "Te 5p": {"electrons_per_atom": 3.4, "centre_eV": -4.23, "lower_mark_eV": null, "upper_mark_eV": -1.2}, "Se 4p": {"electrons_per_atom": 4.2, "centre_eV": -3.05, "lower_mark_eV": -6.9, "upper_mark_eV": -0.8}}, "shares_within_0.3_eV_of_the_valence_band_top_percent": {"Se 4p": 86, "Te 5p": 8, "Te 5s": 3, "the rest": 2}, "shares_within_0.3_eV_of_the_conduction_band_bottom_percent": {"Se 4p": 59, "Te 5p": 29, "Te 5s": 1, "the rest": 11}, "shares_of_the_highest_filled_state_percent": {"Se 4p": 87, "Te 5p": 6, "Te 5s": 5, "the rest": 2}, "shares_of_the_lowest_empty_state_percent": {"Se 4p": 64, "Te 5p": 24, "Te 5s": 1, "the rest": 12}}, "ground_state": {"method": "r²SCAN+rVV10", "program": "our DFT code", "energy_above_hull_meV_per_atom": 117, "magnetic_order": "none"}, "notes_on_the_results": {"notes": ["Part of Te 5p lies far down, among the s bands, which pull its lower mark down to −9.3 eV, so that isn't given as a value."]}, "run_times": {"this_property": ["Our DFT code, r²SCAN+rVV10 single point with density of states (10 atoms, 7×7×7 k-mesh, 13×13×13 k-mesh for the density of states): 2.4 min on 16 vCPUs (AMD EPYC)."]}}